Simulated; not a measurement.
{"formula": "CaLaGa2", "space_group": "P4/mmm", "property": "electric field gradients and quadrupole couplings", "method": {"name": "r²SCAN", "program": "dft", "known_error": "In our tests on 74 crystals, 83 quadrupole couplings of various elements lay typically 10% from the measured ones, and within 25% four times in five, though small ones can be far off."}, "notes": ["The gradients are for atoms at rest. Vzz is the tensor's principal value of largest size. A coupling is the size of eQVzz/h, for the isotope's tabulated quadrupole moment Q (Stone, IAEA, INDC(NDS)-0833, 2021)."], "caution": "Some of these results are doubtful; see the notes after them.", "structure": {"cell": {"a": 3.689, "c": 7.512}, "sites": [["Ca", "1a", 0, 0, 0], ["La", "1b", 0, 0, 0.5], ["Ga", "2h", 0.5, 0.5, 0.2358]], "relaxed_in": "r²SCAN", "starting_structure": "a calculated one from the Alexandria database"}, "values": {"sites": {"Ca": {"Vzz_1e21_V_per_m2": 0.03}, "La": {"Vzz_1e21_V_per_m2": -2.15, "asymmetry": 0.0, "isotope": "139La", "quadrupole_coupling_size_MHz": 10.7, "highest_NQR_line_MHz": 2.3}, "Ga": {"Vzz_1e21_V_per_m2": -0.32, "asymmetry": 0.0, "Vzz_axis": "along c", "isotope": "69Ga", "quadrupole_coupling_size_MHz": 1.33, "highest_NQR_line_MHz": 0.665}}}, "ground_state": {"method": "r²SCAN", "program": "dft", "energy_above_hull_meV_per_atom": 95, "magnetic_order": "none"}, "notes_on_the_results": {"notes": ["By Löwdin's projections, Ga's p orbital along the axis of Vzz holds 0.74 electrons, and the two across it 0.74 each on average. These counts move charge from anions to cations, so they compare only between sites with like neighbours, and to about 0.03 electron. In our tests an imbalance of under 0.2 electron followed the gradient poorly.", "At Ca and La, a coarser mesh of k-points may change the gradient by up to a quarter, or by 0.04 × 10²¹ V/m² where it is small.", "At Ca the asymmetry comes out as 0.00, and 43Ca's coupling and highest NQR line as 0.034 and 0.007 MHz. Only Vzz is given as a value, and it shows only that the gradient is near zero, since in a metal so small a one may be mostly the k-mesh's noise.", "The remaining notes are on the crystal's structure and ground state.", "Another structure of this formula, one from OQMD in space group Amm2, lies 73 meV per atom below the crystal."]}, "run_times": {"this_property": ["r²SCAN single point with electric field gradients (4 atoms, 9,680 k-points): 15 s on 16 vCPUs (Intel Xeon).", "r²SCAN single point with electric field gradients (4 atoms, 3,872 k-points): 61 s on 4 vCPUs (Intel Xeon).", "r²SCAN single point (4 atoms, 1,944 k-points): 47 s on 4 vCPUs (Intel Xeon).", "Together these used 11 vCPU-minutes."]}}